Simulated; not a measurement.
{"formula": "IrS2", "space_group": "Pnma", "property": "the gap and the moments in a hybrid functional", "method": {"name": "a hybrid functional, starting from the crystal as relaxed in r²SCAN", "program": "dft", "settings": {"hybrid": "B3LYP"}, "run_in": "B3LYP", "as_run": ["The DFT code calculated the crystal as relaxed in r²SCAN, with no atom moved, in B3LYP, which has 20% exact exchange at every range, with parameters fitted to molecules."], "in_general": "Bands and any moments are made self-consistent in the hybrid from the ground state's magnetic order, with atoms held and without spin–orbit coupling. The less a crystal screens, the more exact exchange it needs. In our tests against 125 nonmagnetic solids' measured gaps, HSE06 was mostly nearer where PBE0 gave under 5 eV, which averaged 0.5 too wide. PBE0 was nearer above. Beyond 6.5 eV both fell short. The DFT code gives the levels and the moments, and our own scripts find the band edges among them."}, "notes": ["The DFT code calculated the crystal as relaxed in r²SCAN, with no atom moved, in B3LYP, which has 20% exact exchange at every range, with parameters fitted to molecules."], "values": {"band_gap_by_B3LYP_in_eV": 1.56}, "structure": {"cell": {"a": 19.947, "b": 3.58, "c": 5.655}, "sites": [["Ir", "4c", 0.0773, 0.25, 0.0733], ["Ir", "4c", 0.3039, 0.25, 0.0588], ["S", "4c", 0.1236, 0.25, 0.4531], ["S", "4c", 0.2633, 0.25, 0.6793], ["S", "4c", 0.3591, 0.25, 0.4366], ["S", "4c", 0.4914, 0.25, 0.7232]], "relaxed_in": "r²SCAN", "starting_structure": "a measured one from the Crystallography Open Database"}, "notes_on_the_results": {"notes": ["Band gap (B3LYP): 1.56 eV, indirect, from a point near k = (0.08, 0.15, 0.19) to a point near k = (0, 0, 0.1). At their nearest, the two edges' k-points lie 0.29 Å⁻¹ apart. The least direct gap is 1.64 eV, at Γ. r²SCAN's own gap is 0.63 eV, and its least direct gap is 0.74 eV. Here k is in the reciprocal axes of the conventional cell."]}, "run_times": {"this_calculation": ["B3LYP single point (24 atoms, 42 k-points): 59 s on 32 vCPUs (AMD EPYC).", "B3LYP single point with band energies (24 atoms, 42 k-points, bands at 9 k-points): 3.0 min on 32 vCPUs (AMD EPYC).", "Together these used 2.1 vCPU-hours."]}}